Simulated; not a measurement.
{"formula": "NaBa2ReO6", "space_group": "Fm-3m", "property": "large polarons", "method": {"name": "r²SCAN, by Fröhlich's model and Feynman's solution of it, from the band masses, the Born charges and the vibrations at Γ", "program": "dft", "known_error": "In our tests on six simple semiconductors and halides, the electrons' coupling lay within 20% of the value that follows from measurements in five (listed by Devreese, arXiv:cond-mat/0004497) and was half of it in CuCl (whose measured phonon we took from memory), and holes, edges of d or f bands and compounds of Pb, Bi or Po weren't tested."}, "notes": ["Spin–orbit coupling is left out. Where an edge is made of the levels of Re, other than s levels, it can change that carrier's mass severalfold, and the other values change with the mass.", "Masses are in electron masses, at the polar phonons' energy from each band edge, and α is the Fröhlich coupling. The model leaves out short-range forces, which can trap a carrier whatever its α.", "The remaining notes are on the crystal's structure and ground state.", "The gap in r²SCAN is typically 20 to 30% too narrow, by our tests."], "caution": "Some of these results are doubtful; see the notes after them.", "values": {"electron_frohlich_coupling": null, "electron_polaron_binding_meV": null, "electron_polaron_mass_m_e": null, "hole_frohlich_coupling": null, "hole_polaron_binding_meV": null, "hole_polaron_mass_m_e": null, "mean_longitudinal_polar_phonon_meV": null}, "structure": {"cell": {"a": 8.296}, "sites": [["Na", "4a", 0, 0, 0], ["Ba", "8c", 0.25, 0.25, 0.25], ["Re", "4b", 0.5, 0.5, 0.5], ["O", "24e", 0.274, 0, 0]], "relaxed_in": "r²SCAN", "starting_structure": "a measured one from the Crystallography Open Database"}, "ground_state": {"method": "r²SCAN", "program": "dft", "energy_above_hull_meV_per_atom": 0, "magnetic_order": "none"}, "notes_on_the_results": {"notes": ["A vibration at Γ is imaginary, at 54i cm⁻¹, so the crystal would distort. That vibration's kinetic energy is 100% O.", "ε∞ is 4.07. What follows is for the undistorted crystal, and leaves out any vibration that stays imaginary with the long wave's own field. By the others, 1/ε∞ − 1/ε₀, as a mean over directions, is 0.199. The longitudinal polar modes that screen most lie between 17 and 93 meV. One mean stands for them only roughly. Of all this, only ε∞ counts as a value.", "Electrons, at X: the conductivity mass is 1.1, and α uses ⟨√m⟩² = 1.1. Summed over the polar modes, α is 3.62, and with a mean phonon of 49 meV the length √(ħ/2mω) is 8.4 Å. The polaron is bound by 188 meV, and its mass is 2.5. None of these numbers for the electrons counts as a value, since the crystal would distort.", "Holes, at Γ: the conductivity mass is 2.7, and α uses ⟨√m⟩² = 3.1, over 3 bands. Summed over the polar modes, α is 6.08, and with a mean phonon of 49 meV the length √(ħ/2mω) is 5.0 Å. The polaron is bound by 336 meV, and its mass is 25. The bands' mixing, which is left out, would make the polaron heavier. By direction and band, the masses run from about 1.7 to 18 or more, so one mass stands for them only roughly. The polaron's binding and mass are unsure, since so strongly coupled a carrier may well trap itself and hop, which a large polaron's model doesn't describe. None of these numbers for the holes counts as a value, since the crystal would distort."]}, "run_times": {"this_property": ["r²SCAN DFPT Γ-point phonons, permittivity and Born charges with their ground state (10 atoms, 5×5×5 k-mesh, further k-points of its own for the field's response): 21 s on 16 vCPUs (Intel Xeon).", "r²SCAN single point with band energies, 2 runs (10 atoms, 4×4×4 k-mesh): 13 s (bands at 49 k-points) and 22 s (bands at 56 k-points) on 4 vCPUs (Intel Xeon).", "Together these used 7.9 vCPU-minutes."]}}